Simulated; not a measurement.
{"formula": "Pt5ZnBi", "space_group": "P4/mmm", "property": "optical response and colour of a metal", "method": {"name": "r²SCAN", "program": "dft", "known_error": "In our tests on 21 metals, its reflectance near 633 nm missed the measured one by 4 percentage points in the median, but by 19 to 28 in copper, TiN and AuAl₂, and in an earlier test by 38 in VN."}, "notes": ["The spectrum is that of independent particles, without local fields or spin–orbit coupling. The free electrons' damping isn't calculated, but taken as 0.1 eV. The transitions between bands are smeared by 0.1 eV, and their lifetimes, which would smooth peaks and dips, are left out.", "A reflectance is a flat surface's at normal incidence, and the colour is that of its mirror reflection in daylight. They and ε are means over polarisations. The film is free-standing and has that mean ε, and the sunlight is AM1.5G. The sphere is far smaller than the wavelength, and a value for a range is a mean over photon energy.", "The lowest plasmon is taken as the first energy at which ε₁ rises through zero with an ε₂ under 2, or under 5 if that zero is sharp. The strongest peak of energy loss can lie far higher. Over 8 eV ε₁ often grazes zero, so the plasmon can be many eV wide, and another zero could have counted. Its energy hasn't been tested against measurement."], "values": {"unscreened_plasma_energy_of_free_electrons_eV": 4.28, "polarisation_of_plasmon_and_onset": "none, as they are those of the mean ε", "lowest_plasmon_eV": 22.5, "interband_onset_eV": null, "reflectance_percent": {"450 nm": 65, "550 nm": 68, "633 nm": 68, "650 nm": 67}, "permittivity_at_633_nm": {"ε1": -10, "ε2": 33}, "interband_ε2": {"0.5 eV": 49, "0.75 eV": 61, "1 eV": 84, "1.25 eV": 50, "1.5 eV": 41, "2 eV": 32, "3 eV": 13, "5 eV": 5.6}, "plasmonic_quality_−ε1/ε2_at_633_nm": 0.31, "colour_CIELAB": {"L*": 86, "a*": -1, "b*": 2, "C*": 2}, "sunlight_absorbed_by_an_opaque_piece_percent": 32, "daylight_through_a_10_nm_film_percent": 14, "width_of_hyperbolic_range_eV": 0.0, "absorption_of_a_small_sphere_in_water_um2_per_um3": {"400 to 700 nm": 12, "700 to 1350 nm": 3.1}, "mean_interband_ε2_from_800_to_2500_nm": 59}, "structure": {"cell": {"a": 3.926, "c": 7.886}, "sites": [["Pt", "1a", 0, 0, 0], ["Pt", "4i", 0, 0.5, 0.2435], ["Zn", "1c", 0.5, 0.5, 0], ["Bi", "1b", 0, 0, 0.5]], "relaxed_in": "r²SCAN", "starting_structure": "a calculated one from the Alexandria database"}, "ground_state": {"method": "r²SCAN", "program": "dft", "energy_above_hull_meV_per_atom": 53, "magnetic_order": "none"}, "notes_on_the_results": {"notes": ["The free electrons' plasma energy is 4.28 eV (4.3 across c and 4.2 along c). The mean ε₁ first rises through zero at 0.56 eV, but with an ε₂ of 62 that is too damped to count as a plasmon. The lowest zero that is sharp, or has little loss, is the plasmon at 22.50 eV.", "Up to 8 eV, the mean ε₂ of the transitions between bands has a local peak of 84 at 1.0 eV. It is already over 1 at 0.3 eV, the lowest energy that is looked at, so no onset is given. A clear window, in which it stays under 1 just above the plasmon, is looked for only where the plasmon lies under 5 eV.", "At 633 nm, depending on the polarisation, it reflects 65% across c and 74% along c, a contrast of 9 points.", "The absorption of a small sphere of it in water has no strong, clear peak between 0.5 and 5 eV, but rises to 90 μm² per μm³ by 5 eV. The sphere's plasmon needs ε₁ near −3.5 and a small ε₂.", "From 5.89 eV to 6.15 eV, ε₁ is negative for one polarisation and positive for another. But to count as hyperbolic it has to be larger in size than ε₂ in both, and no such range is 0.05 eV wide. Within that stretch it comes nearest at 6.00 eV, where ε is −1.1 + 4.9i across c and 0.54 + 5.3i along c."]}, "run_times": {"this_property": ["r²SCAN single point with independent-particle optics (7 atoms, 486 k-points, 122 bands, k·p interpolation between the k-points): 66 s on 4 vCPUs (AMD EPYC)."]}}